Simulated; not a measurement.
{"formula": "MoS2", "space_group": "P6_3/mmc", "property": "core-level shift in X-ray photoemission", "of": {"line": "S 2p", "reference": "2H-TaS₂, in space group 194"}, "method": {"name": "r²SCAN without spin–orbit coupling, with a core electron taken out of one atom in a supercell of 54 atoms, and the valence electrons relaxed (ΔSCF). Our own script subtracts the reference crystal's result", "program": "VASP 6.6.1, with our DFT code and pydefect 0.10.1 for a charged supercell's images", "known_error": "In our tests on 31 lines of mostly covalent crystals with a gap and no oxygen or halogen, it missed the measured shifts by 0.3 eV on average, usually too high, and by about 0.9 in diamond, AlN and ZnS, while in ionic oxides most shifts were about 1 eV too high."}, "notes": ["The hole leaves the supercell charged. The screening part includes a correction of +0.14 eV for its periodic images, with the electrons' permittivity of 5.6 to 14.7 that our DFT code gives in r²SCAN.", "Counted from the valence band's top, as the known error's measurements of such crystals are too, a shift tells as much of that top as of the atom's charge. Counted from the Fermi level, as most spectra are, the line would lie higher by up to that top's real distance from the conduction band. The top is r²SCAN's, whose error differs between kinds of state, so a small shift between two crystals with unlike tops may be the functional's.", "A positive shift is a higher binding energy than the reference's. The initial-state part is from the level's depth in the ground state, and the screening part is positive where the hole is screened less well than in the reference. Satellites, vibrations and surfaces are left out.", "The level's depth is from the crystal's own cell, and the screening part from two runs of the supercell with the same settings, with the hole and without. There the hole's atom is a species of its own, and the others may have softer PAW files.", "The reference was calculated at its measured structure."], "caution": "The crystal's structure or ground state is in some doubt; see the notes after the results.", "values": {"binding_energy_from_the_valence_band_top_eV": 161.81, "binding_energy_shift_eV": 1.0, "initial_state_part_eV": 0.81, "screening_part_eV": 0.19, "counted_from": "the valence band's top", "reference_counted_from": "the Fermi level"}, "structure": {"cell": {"a": 3.176, "c": 12.514}, "sites": [["Mo", "2b", 0, 0, 0.25], ["S", "4f", "1/3", "2/3", 0.1258]], "relaxed_in": "r²SCAN+rVV10", "starting_structure": "a calculated one from the Materials Project"}, "ground_state": {"method": "r²SCAN+rVV10", "program": "our DFT code", "energy_above_hull_meV_per_atom": 5, "magnetic_order": "none"}, "notes_on_the_results": {"notes": ["The remaining notes are on the crystal's structure and ground state.", "The crystal lies 5 meV per atom above another structure of this formula, a measured one (COD 1531960) in space group P6_3/mmc too but with its atoms arranged differently.", "At its size, the gap in r²SCAN+rVV10 is typically 20 to 40% too narrow, by our tests, and can be under half the real one."]}, "run_times": {"this_property": ["Our DFT code, r²SCAN DFPT permittivity and Born charges with their ground state (6 atoms, 363 k-points, 363-point k-mesh for the density and further k-points of its own for the field's response): 5 s on 16 vCPUs (AMD EPYC).", "pydefect, image-charge correction: 2 s on 4 vCPUs (AMD EPYC).", "Its runs, timed or not, include those on its reference."]}}